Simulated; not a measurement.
{"formula": "GaCrTiO6", "space_group": "P4_2nm", "property": "orbital make-up of the electronic states", "method": {"name": "r²SCAN+U (U = 1 eV on Cr and 1.4 eV on Ti), with Löwdin's projections of the states", "program": "our DFT code", "known_error": "In our tests on eleven compounds of Cr to Ni, VASP's U, which acts on other orbitals than our DFT code's, gave the d states 1 to 9 points more of the valence edge, in one made the lowest empty state another band's, and moved the d states' centre up by up to 0.4 eV and the anion's p down by up to 0.6 in the five where those were compared, while another choice of orbitals often changes a share by 10 to 60% of itself."}, "notes": ["Our DFT code projects the states on free atoms' orbitals, made orthogonal by Löwdin's method, and our own script averages over energy, so counts and shares are approximate.", "A shell's centre is the mean energy of the middle 80% of its filled states, over all its element's atoms, and its marks are the means around their 10% and 90% points. Its count includes its share of the bonds, so a formally empty shell has one too.", "What a shell has below the lowest energy that is counted, as in the 2s bands of N, O and F, is left out, so its count can be short.", "Energies are from the valence-band top, and states are counted down to −12 eV, or −17 for Ga 4s. A shell may have gaps between its marks, so its centre is a mean and needn't be a level. Weight in a distant band can pull a mark far out, and the centre too.", "The U lowers the filled states of the shell that it acts on and raises the empty ones, so these figures depend on its size.", "The shares of the highest filled and the lowest empty state are means over any states that are degenerate with them. Those within 0.3 eV can differ, since a flatter band nearby can outweigh that state.", "The rest of the states lies in shells that aren't named, such as most elements' outer s, or in no orbital, as between the atoms. Most metals' empty p shells aren't projected on, so their neighbours' counts and shares take in part of that weight.", "The remaining notes are on the crystal's structure and ground state.", "r²SCAN+U can choose the wrong magnetic order, or give one to a crystal that really has none."], "caution": "The crystal's structure or ground state is in some doubt; see the notes after the results.", "values": {"filled_shells": {"Ga 4s": {"electrons_per_atom": 0.5, "centre_eV": -6.55, "lower_mark_eV": -7.3, "upper_mark_eV": -3.2}, "Ga 4p": {"electrons_per_atom": 0.7, "centre_eV": -4.68, "lower_mark_eV": -6.1, "upper_mark_eV": -2.1}, "Cr 3d": {"electrons_per_atom": 3.9, "centre_eV": -4.0, "lower_mark_eV": -6.1, "upper_mark_eV": -1.3}, "Ti 3d": {"electrons_per_atom": 1.8, "centre_eV": -3.85, "lower_mark_eV": -6.0, "upper_mark_eV": -1.8}, "O 2p": {"electrons_per_atom": 4.8, "centre_eV": -3.19, "lower_mark_eV": -5.8, "upper_mark_eV": -1.1}}, "shares_within_0.3_eV_of_the_valence_band_top_percent": {"O 2p": 98, "Cr 3d": 1, "the rest": 1}, "shares_within_0.3_eV_of_the_conduction_band_bottom_percent": {"Cr 3d": 54, "O 2p": 37, "Ti 3d": 4, "Ga 4p": 1, "the rest": 3}, "shares_of_the_highest_filled_state_percent": {"O 2p": 100}, "shares_of_the_lowest_empty_state_percent": {"Cr 3d": 62, "O 2p": 31, "Ga 4p": 3, "Ti 3d": 1, "the rest": 4}, "other_spins_edge_below_the_valence_band_top_eV": 0.29, "other_spins_edge_above_the_conduction_band_bottom_eV": 1.33, "top_and_bottom_have_opposite_spins": false}, "structure": {"cell": {"a": 4.483, "c": 8.843}, "sites": [["Ga", "2a", 0, 0, 0], ["Cr", "2a", 0, 0, 0.3315], ["Ti", "2a", 0, 0, 0.6604], ["O", "4c", 0.1941, 0.1941, 0.4967], ["O", "4c", 0.1948, 0.1948, 0.1744], ["O", "4c", 0.2117, 0.2117, 0.8334]], "relaxed_in": "r²SCAN+U (U = 1 eV on Cr and 1.4 eV on Ti)", "starting_structure": "a calculated one from the Alexandria database"}, "ground_state": {"method": "r²SCAN+U", "program": "our DFT code", "energy_above_hull_meV_per_atom": 110, "magnetic_order": "ferromagnetic", "kind_of_order_is_decided_in_this_method": false}, "notes_on_the_results": {"notes": ["The remaining notes are on the crystal's structure and ground state.", "The magnetic order is undecided, since the lowest states are too close to rank with confidence.", "The gap depends on the order: in r²SCAN+U and on the same k-points, another state, with opposed spins and no net moment, has a gap of 0.20 eV.", "The electrons with a U may settle in several states, and this is the lowest that a search found in this cell.", "In our tests on oxides of tetravalent or pentavalent Cr, so narrow a gap in r²SCAN with a U was typically a quarter of HSE06's. So it may be several times too narrow, though the only one that we could set against measurement was too wide."]}, "run_times": {"this_property": ["Our DFT code, r²SCAN+U single point with density of states (18 atoms, 256 k-points, 1,183-point k-mesh for the density of states, spin-polarised): 70 s on 16 vCPUs (AMD EPYC)."]}}